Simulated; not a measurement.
{"formula": "BaIn6Ga2", "space_group": "P4/mmm", "property": "optical response and colour of a metal", "method": {"name": "r²SCAN", "program": "dft", "known_error": "In our tests on 21 metals, its reflectance near 633 nm missed the measured one by 4 percentage points in the median, but by 19 to 28 in copper, TiN and AuAl₂, and in an earlier test by 38 in VN."}, "notes": ["The spectrum is that of independent particles, without local fields or spin–orbit coupling. The free electrons' damping isn't calculated, but taken as 0.1 eV. The transitions between bands are smeared by 0.1 eV, and their lifetimes, which would smooth peaks and dips, are left out.", "A reflectance is a flat surface's at normal incidence, and the colour is that of its mirror reflection in daylight. They and ε are means over polarisations. The film is free-standing and has that mean ε, and the sunlight is AM1.5G. The sphere is far smaller than the wavelength, and a value for a range is a mean over photon energy. The dip is the lowest clear local minimum from 390 to 750 nm, and its place is only rough.", "The lowest plasmon is taken as the first energy at which ε₁ rises through zero with an ε₂ under 2, or under 5 if that zero is sharp. The strongest peak of energy loss can lie far higher. Over 8 eV ε₁ often grazes zero, so the plasmon can be many eV wide, and another zero could have counted. Its energy hasn't been tested against measurement."], "values": {"unscreened_plasma_energy_of_free_electrons_eV": 5.53, "least_unscreened_plasma_energy_over_polarisations_eV": 4.38, "polarisation_of_plasmon_and_onset": "across c", "lowest_plasmon_eV": 11.17, "interband_onset_eV": null, "reflectance_percent": {"450 nm": 73, "550 nm": 78, "633 nm": 76, "650 nm": 76}, "permittivity_at_633_nm": {"ε1": -24, "ε2": 29}, "dip_in_reflectance": {"wavelength_nm": 450, "reflectance_percent": 73}, "interband_ε2": {"0.5 eV": 157, "0.75 eV": 84, "1 eV": 52, "1.25 eV": 48, "1.5 eV": 46, "2 eV": 28, "3 eV": 11, "5 eV": 2.1}, "plasmonic_quality_−ε1/ε2_at_633_nm": 0.82, "colour_CIELAB": {"L*": 90, "a*": -2, "b*": 2, "C*": 2}, "sunlight_absorbed_by_an_opaque_piece_percent": 22, "daylight_through_a_10_nm_film_percent": 14, "width_of_hyperbolic_range_eV": 0.0, "absorption_of_a_small_sphere_in_water_um2_per_um3": {"400 to 700 nm": 8.3, "700 to 1350 nm": 2.4}, "mean_interband_ε2_from_800_to_2500_nm": 70}, "structure": {"cell": {"a": 4.674, "c": 10.845}, "sites": [["Ba", "1a", 0, 0, 0], ["In", "1b", 0, 0, 0.5], ["In", "1d", 0.5, 0.5, 0.5], ["In", "4i", 0, 0.5, 0.277], ["Ga", "2h", 0.5, 0.5, 0.1182]], "relaxed_in": "r²SCAN", "starting_structure": "a calculated one from the Alexandria database"}, "ground_state": {"method": "r²SCAN", "program": "dft", "energy_above_hull_meV_per_atom": 80, "magnetic_order": "none"}, "notes_on_the_results": {"notes": ["The free electrons' plasma energy is 5.53 eV (6.0 across c and 4.4 along c). The plasmon is given for light polarised across c, where the crystal conducts best. With the transitions between bands, the lowest plasmon lies at 11.17 eV, where that polarisation's ε₁ rises through zero and ε₂, with the free electrons' part, is 0.20.", "For light polarised across c, the ε₂ of the transitions between bands is already over 1 at 0.3 eV, the lowest energy that is looked at, so no onset is given. A clear window, in which it stays under 1 just above the plasmon, is looked for only where the plasmon lies under 5 eV.", "The absorption of a small sphere of it in water has no strong, clear peak between 0.5 and 5 eV, but rises to 127 μm² per μm³ by 5 eV. The sphere's plasmon needs ε₁ near −3.5 and a small ε₂."]}, "run_times": {"this_property": ["r²SCAN single point with independent-particle optics (9 atoms, 256 k-points, 128-point k-mesh for the optics, 131 bands, k·p interpolation between the k-points): 1.9 min on 4 vCPUs (AMD EPYC)."]}}